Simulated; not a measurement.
{"title": "A matched pair for the selective deposition of Ru: Ru(EtCp)(dmpd), with no inhibitor, on TiSi₂(001) and on SiO₂", "precursor": "Ru(EtCp)(dmpd) [(2,4-dimethylpentadienyl)(ethylcyclopentadienyl)ruthenium]", "co-reactant": "H₂ [hydrogen]", "series": ["Selective deposition: Ru(EtCp)(dmpd) [(2,4-dimethylpentadienyl)(ethylcyclopentadienyl)ruthenium], with no inhibitor, on two surfaces. The first is each member in turn, and the second is amorphous SiO₂ with 4.1 OH per nm²", "Selective deposition: each precursor, with no inhibitor, on two surfaces. The first is bare C54-TiSi₂(001), and the second is amorphous SiO₂ with 4.1 OH per nm²"], "method": "Plane-wave PAW DFT, on periodic slabs. Learned potentials quenched any glass and proposed the poses and paths, and r²SCAN+rVV10 refined the lowest, so it gives the structures, bond lengths and charges. The other functionals' energies are single points on those structures, with hybrids only where the slab has a gap. A lower pose or path may exist, and only a few sorts of first reaction were searched.", "known_errors": "Such calculations failed our test of whether they predict a measured selectivity. A kinetic rule, which we fixed beforehand, turned their energies into a call of growth on one surface, on the other, or with no selectivity. It was right for 22 of 50 published cases (44%), where always saying “no selectivity” is right for 25. Of the 25 selective cases it got 6 and had 3 backwards, and it called 9 of the other 25 selective. Where all the functionals agreed it was right for 19 of 38. On 24 further cases it got 11, as does that same guess. This tests the slabs, the energies and that rule together, and says nothing of any one energy's accuracy. The simpler comparisons of rates that are given here weren't tested themselves, and neither they nor the methods' agreement should be read as a forecast of whether or where a film grows. Each surface is one small, ideal patch, which is taken to stay as it is. A rate is that of the most reactive site that was found, however scarce, so a face with few such sites can seem as reactive as one with many. Steps, grain boundaries, dirt, later reactions, the precursor's decomposition in the gas and the growth of nuclei are left out, so a ratio of first steps' rates isn't a film's selectivity. This method's transition states missed our check against measurements: r²SCAN+rVV10 put 18 of 19, mostly of small molecules on silicon and metals, lower against the gas than experiments do, and was off by 0.38 eV on average (76% of their mean size, or 3.7 decades in a rate at 250 °C), and rev-vdW-DF2 by 0.30 eV (59%). A second check judged r²SCAN+rVV10's mean errors by pass marks that we fixed beforehand. Its measurements are mostly of small molecules, and its desorptions mostly of weakly bound ones, near 200 K. The 55 free-energy barriers to desorption from metals were 22% off, mostly too high, which passes, but is no better than guessing one value for all (rev-vdW-DF2 was 30% off, mostly too low, and misses). Without Au and Ag r²SCAN+rVV10's error is 32%, which would miss. The 31 on bare oxides and graphite were 18% off, which passes (rev-vdW-DF2 was 29% off, and misses). The 20 prefactors of desorption were 1.5 decades off, mostly too high, which only just passes, but is no better than guessing one value for all. The 16 free-energy barriers to a first reaction on metals were 26% off, mostly too low, which misses (rev-vdW-DF2 was 26% off, mostly too low, and misses). The 14 free-energy barriers to a layer's decomposition on metals were 51% off, mostly too high, which misses, and is no better than guessing one value for all (rev-vdW-DF2 was 50% off, and misses). The worst was four times too high, in a perfect layer that left its fragments no free site, and 3 more layers gave no value. The 10 chances that a precursor reacts at a collision were 4.2 decades off, too high in 8, which misses, and is no better than guessing one value for all (rev-vdW-DF2 was 4.0 decades off, too high in 8, and misses). About half of those references are our estimates from the dose that saturates a face, whereas the calculation is for its best site. The 12 chances that H₂ or CH₄ reacts at a collision with a metal were 1.6 decades off, too high in 12, which passes (rev-vdW-DF2 was 1.0 decades off, too high in 10, and passes). The 43 full layers' densities were 27% off, which misses. On metals the outcome was right for 42 of 43 molecules that react on heating, and 18 of 27 that leave whole, which misses. Another 5 of its slowest cases hadn't ended. No rate was checked for a precursor of Mo, Ru or Hf, on a native oxide, or for any precursor on a layer. The TiSi₂(001) slab isn't in its lowest form. The values here count from the slab as it was prepared, unless they say otherwise. We didn't test whether a state has taken a lower form. The SiO₂ slab isn't in its lowest form. The values here count from the slab as it was prepared, unless they say otherwise.", "definitions": "Energies are electronic ones, in eV, with no zero-point term. A binding energy, a top and a reaction energy count from the surface and the molecule apart, and are negative where they lie lower. A reaction's top is its highest saddle, or what stands in for one, and its products may lie higher still. Its barrier is that top above the whole molecule's bound state, as it's given. No barrier was searched between that state and the gas or a path's start, so the desorption barrier is taken as the binding's size. A reaction's values are those of the site where its path was followed, and its product may lie lower at another. A table of the fastest reaction's rates takes each method's own fastest at each temperature. A star marks what is bound to the surface, and ·H a molecule or ligand that has taken up a hydrogen.", "rates": {"about": "Rates are by transition-state theory, from each named method's energies on r²SCAN+rVV10's structures, with a value for each temperature. The spread is the range of the methods' logarithms. rev-vdW-DF2 and optB88-vdW are close kin, so their agreement shows little. Gases are ideal, with their translation, rigid rotation, symmetry number and spin. Calculated vibrations are r²SCAN+rVV10's harmonic ones, of the whole molecule and of the surface's light atoms that it engages. A small imaginary one counts as real, and any under 50 cm⁻¹ is raised to that. Estimated vibrations come from a rule of ours, which turns a gas's rigid motions into soft vibrations and is fitted to calculated ones, so their prefactors are only typical ones. On 919 calculated states, most of them outside that fit, it misses the free energy's thermal part by 12% on average (about 13-fold in a rate at 280 °C), and by far more with bulky ligands, so it's shifted to match a like calculated state where there is one. Where H₂ meets a precursor's fragment, the estimate for a top or an added product is instead the median of the like calculated ones, which misses those by 7% on average. Every site is taken to cover 0.2 nm², to match the calculated one, to ignore its neighbours and to trap each molecule that strikes it while it's empty. Desorption follows from that by detailed balance. “At once” marks a constant over kT/h, about 10¹³ s⁻¹, where this theory fails and no spread is given. A reaction's rate is how fast an unreacted site is converted for good, if that were its only reaction. A product can fall back until its by-product leaves, or until a further step uses it up, which is assumed to take a second. Only the time that a site spends unreacted is counted, so a rate can exceed that step's. An H atom that splits off an arriving molecule on a metal is assumed not to return. The rate includes the wait for a molecule, so it can't exceed the collisions, and methods that all reach that limit may still differ on the barrier. Tunnelling, other conformers and a weakly bound molecule's free gliding are left out, so the spread isn't the whole error. These are single steps on an ideal face, and not rates of growth.", "celsius": [150, 250, 350], "pressures_Pa": {"precursor": 10, "co-reactant": 100}}, "surfaces": {"TiSi₂(001)": {"is": "bare C54-TiSi₂(001)", "note": "This four-layer slab takes a slight (2×1) distortion, which is calculated and not a measured one.", "work_function_eV": {"r²SCAN+rVV10": 3.84}}, "SiO₂": {"is": "amorphous SiO₂ with 4.1 OH per nm²", "note": "This is one patch of 1.5 nm² of one glass, whose sites differ from each other and from other patches'. It has strained small rings, and hollows about 5 Å deep.", "slab's_band_edges_from_the_vacuum_eV": {"r²SCAN+rVV10": {"highest_filled": -8.15, "lowest_empty": -1.93}, "HSE06-D3(BJ)": {"highest_filled": -9.09, "lowest_empty": -1.75}}}}, "precursor_on_the_clean_surfaces": {"TiSi₂(001)": {"cell": "1.57 nm², 96 atoms before the gas, 3×3 k-points and 510 eV", "doubts": ["Some of these results are doubtful; see the notes after them."], "whole_molecule": {"shortest_distances_Å": {"its Ru to the face's Si": 2.35, "its C to the face's Ti": 2.2, "its C to the face's Si": 2.02}, "its_most_stretched_bond": "Ru–C, by 111%", "bader_charge_of_the_bound_molecule_e": -1.52, "binding_energy_eV": {"r²SCAN+rVV10": -2.88, "rev-vdW-DF2": -2.65, "optB88-vdW": -2.72, "spread": "0.23 eV (8%)"}, "vibrations": "calculated"}, "fastest_reaction_by_r²SCAN+rVV10_at_250_C": {"equation": "Ru(EtCp)(dmpd) → C₁₄H₁₉Ru* + H*, by C–H scission", "doubts": ["Some of these results are doubtful; see the notes after them."], "sort": "scission of one of its C–H bonds", "lengths_at_its_top_Å": {"C–H, parting": 1.37}, "bader_charge_of_the_gas's_atoms_at_its_end_e": -2.3, "reaction_energy_eV": {"r²SCAN+rVV10": -3.57, "rev-vdW-DF2": -3.43, "optB88-vdW": -3.49, "spread": "0.14 eV (4%)"}, "vibrations": "calculated and estimated", "log10_prefactor_per_second_at_250_C": 13.4, "notes_on_the_results": {"doubts": ["Its reaction energy is that of a lower form of the product, to which no way was calculated."]}}, "other_reactions": [{"equation": "Ru(EtCp)(dmpd) → Ru(EtCp)* + dmpd*", "doubts": ["Some of these results are doubtful; see the notes after them."], "r²SCAN+rVV10": {"reaction_energy_eV": -3.35}, "notes_on_the_results": {"doubts": ["Its saddle is very loose, or another motion's."]}}], "notes_on_the_results": {"doubts": ["The bound molecule has a bond far longer than in the gas (Ru–C, by 111%), so it's only loosely called whole. Its binding, and the barriers that count from it, are those of a molecule that has already opened or partly come apart."]}}}, "co_reactant_on_the_clean_surface": {"TiSi₂(001)": {"cell": "1.57 nm², 96 atoms before the gas, 3×3 k-points and 510 eV", "whole_molecule": {"shortest_distances_Å": {"its H to the face's Ti": 2.03}, "its_most_stretched_bond": "H–H, by 6%", "bader_charge_of_the_bound_molecule_e": -0.09, "binding_energy_eV": {"r²SCAN+rVV10": -0.43, "rev-vdW-DF2": -0.39, "optB88-vdW": -0.37, "spread": "0.06 eV (14%)"}, "vibrations": "calculated", "desorption": {"log10_prefactor_per_second_at_250_C": 14.7, "log10_rate_constant_per_second": {"r²SCAN+rVV10": [10.8, 11.5, 12.0], "rev-vdW-DF2": [11.2, 11.9, 12.3], "optB88-vdW": [11.5, 12.1, 12.5], "spread": [0.7, 0.6, 0.5]}}}, "fastest_reaction_by_r²SCAN+rVV10_at_250_C": {"equation": "H₂ → H* + H*", "doubts": ["Some of these results are doubtful; see the notes after them."], "sort": "scission of its H–H bond", "lengths_at_its_top_Å": {"H–H, parting": 1.29}, "bader_charge_of_the_gas's_atoms_at_its_end_e": -1.39, "barrier_eV": {"r²SCAN+rVV10": 0.38, "rev-vdW-DF2": 0.41, "optB88-vdW": 0.44, "spread": "0.06 eV (16%)"}, "top_eV": {"r²SCAN+rVV10": -0.05, "rev-vdW-DF2": 0.02, "optB88-vdW": 0.07, "spread": "0.12 eV"}, "reaction_energy_eV": {"r²SCAN+rVV10": -0.54, "rev-vdW-DF2": -0.45, "optB88-vdW": -0.41, "spread": "0.13 eV (24%)"}, "vibrations": "calculated", "log10_prefactor_per_second_at_250_C": 12.5, "notes_on_the_results": {"doubts": ["By r²SCAN+rVV10 at 250 °C its H could return within a second, so its rate holds only if that H is carried off."]}}, "log10_rate_of_the_fastest_reaction_per_site_per_second": {"r²SCAN+rVV10": [4.7, 4.5, 4.4], "rev-vdW-DF2": [3.8, 3.8, 3.8], "optB88-vdW": [3.2, 3.3, 3.4], "spread": [1.5, 1.2, 1.0]}}}, "co_reactant_on_what_the_precursor_leaves_at_250_C": {"SiO₂": {"the_fragment": "It's the product of O–H* + Ru(EtCp)(dmpd) → O–Ru(EtCp)* + Hdmpd. The fragment is taken as given. By r²SCAN+rVV10 at 250 °C and 10 Pa it forms at 10^-3.0 s⁻¹ for each site. That first reaction has doubts of its own. An atom that is called the face's may be the fragment's.", "whole_molecule": {"shortest_distances_Å": {"its H to the face's Ru": 1.74}, "its_most_stretched_bond": "H–H, by 15%", "bader_charge_of_the_bound_molecule_e": -0.03, "binding_energy_eV": {"r²SCAN+rVV10": -0.43, "rev-vdW-DF2": -0.35, "optB88-vdW": -0.35, "HSE06-D3(BJ)": -0.4, "ωB97M-V": -0.42, "spread": "0.08 eV (19%)"}, "vibrations": "calculated", "desorption": {"log10_prefactor_per_second_at_250_C": 15.3, "log10_rate_constant_per_second": {"r²SCAN+rVV10": [11.4, 12.1, 12.6], "rev-vdW-DF2": [12.3, 12.9, "at once"], "optB88-vdW": [12.3, 12.9, "at once"], "HSE06-D3(BJ)": [11.7, 12.4, 12.8], "ωB97M-V": [11.4, 12.2, 12.7], "spread": [0.9, 0.8, null]}}}, "fastest_reaction_by_r²SCAN+rVV10_at_250_C": {"equation": "Ru(EtCp)* + H₂ → RuH* + EtCpH", "doubts": ["Some of these results are doubtful; see the notes after them."], "sort": "transfer of its hydrogen to the fragment's EtCp", "lengths_at_its_top_Å": {"H–H, parting": 2.65, "H–C, forming": 2.07, "Ru–H, forming": 1.59}, "barrier_eV": {"r²SCAN+rVV10": 1.5, "rev-vdW-DF2": 1.35, "optB88-vdW": 1.42, "HSE06-D3(BJ)": 1.62, "ωB97M-V": 1.79, "spread": "0.44 eV (29%)"}, "top_eV": {"r²SCAN+rVV10": 1.08, "rev-vdW-DF2": 1.01, "optB88-vdW": 1.07, "HSE06-D3(BJ)": 1.22, "ωB97M-V": 1.37, "spread": "0.36 eV (33%)"}, "reaction_energy_with_the_by_product_in_the_gas_eV": {"r²SCAN+rVV10": 3.79, "rev-vdW-DF2": 3.8, "optB88-vdW": 3.93, "HSE06-D3(BJ)": 3.65, "ωB97M-V": 3.51, "spread": "0.42 eV (11%)"}, "the_same_with_the_product_settled_to_a_lower_form_which_the_rates_do_not_use_eV": {"r²SCAN+rVV10": 2.72, "rev-vdW-DF2": 3.04, "optB88-vdW": 3.13, "HSE06-D3(BJ)": 2.62, "ωB97M-V": 2.64, "spread": "0.51 eV (19%)"}, "desorption_barrier_of_the_by_product_eV": {"r²SCAN+rVV10": 3.89, "rev-vdW-DF2": 3.82, "optB88-vdW": 3.94, "HSE06-D3(BJ)": 3.64, "ωB97M-V": 3.35, "spread": "0.59 eV (15%)"}, "vibrations": "calculated and estimated", "log10_prefactor_per_second_at_250_C": 12.9, "notes_on_the_results": {"doubts": ["By r²SCAN+rVV10 at 250 °C its product mostly falls back, so its rate rests on the assumed further step, and would be higher if that is quicker.", "Its saddle is very loose, or another motion's."]}}, "log10_rate_of_the_fastest_reaction_per_site_per_second": {"r²SCAN+rVV10": [-10.3, -10.3, -10.3], "rev-vdW-DF2": [-11.1, -11.0, -11.0], "optB88-vdW": [-11.2, -11.1, -11.1], "HSE06-D3(BJ)": [-11.8, -11.3, -11.2], "ωB97M-V": [-13.6, -12.8, -12.5], "spread": [3.3, 2.5, 2.2]}, "other_reactions": [{"equation": "Ru(EtCp)* + H₂ → RuH(EtCp)* + H*, with that H on an atom that held the fragment", "doubts": ["Some of these results are doubtful; see the notes after them."], "r²SCAN+rVV10": {"top_eV": 0.44, "reaction_energy_eV": 0.41}, "notes_on_the_results": {"doubts": ["At 250 °C its product mostly falls back.", "Its product is only a shoulder just past the saddle, and no settled form of it was found."]}}]}}, "comparison": {"about": "These are calculated steps on ideal slabs, and no forecast of whether or where a film grows, even where the methods agree. A rule that we built on such steps called 22 of 50 published cases of selective deposition rightly (44%), where always saying “no selectivity” gets 25. What follows comes from the same states as the rates above. The precursor's uptake is how often an empty site gains it for at least a second. Where the bound molecule stays that long, every collision is assumed to count, less any that a calculated saddle before that state turns back. Otherwise it's the collisions times the chance of its likeliest reaction that leaves its central atom there. It has a range where a product can fall back or carry that atom off, or where the whole molecule, if it ignored its neighbours, would fill most sites but leaves within a second, as the further step that uses that state up takes a second or no time. Where r²SCAN+rVV10 has a by-product leave within that second, its calculated exit is the further step, and gives no range.", "log10_of_the_precursor's_uptake_on_TiSi₂(001)_over_that_on_SiO₂": {"r²SCAN+rVV10": ["0.0 to 7.8", 7.1, 5.8], "rev-vdW-DF2": ["0.1 to 9.6", 8.1, 6.6], "optB88-vdW": ["0.0 to 4.3", 4.3, 3.4], "spread": [5.3, 3.8, 3.2]}, "at_250_C": "By r²SCAN+rVV10, on TiSi₂(001) the precursor binds by 2.9 eV and stays, and is assumed to be taken up at every collision, which is an upper limit, as any barrier on its way in is left out. On TiSi₂(001) its bound state already has a bond far longer than in the gas, and so is partly reacted. On SiO₂ the precursor is taken up by reacting (O–H* + Ru(EtCp)(dmpd) → O–Ru(EtCp)* + Hdmpd), at very roughly 10^-3 s⁻¹. On SiO₂ the top is approximate, so the rate is rough. Its calculated uptake is at least tenfold faster on TiSi₂(001) by all 3 methods."}, "run_times": {"about": "Measured hours of all the calculations that this pair draws on, most of which other records share. A card is a GPU.", "programs": ["dft", "dft", "PET-MAD-S 1.6.0", "dft-python", "simple-dftd3 1.7"], "r²SCAN+rVV10": {"core_hours": 2081.1, "card_hours": 0.22}, "rev-vdW-DF2": {"core_hours": 59.76}, "optB88-vdW": {"core_hours": 69.25}, "HSE06-D3(BJ)": {"core_hours": 38.29, "card_hours": 0.1}, "ωB97M-V": {"core_hours": 86.62, "card_hours": 0.32}, "searches, and other runs": {"core_hours": 345.02, "card_hours": 0.2}}}